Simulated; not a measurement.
{"formula": "Pd3Te2", "space_group": "Cmcm", "property": "vacancy", "of": {"defect": "Te vacancy", "site": ["Te", "4a", 0, 0, 0], "charge": 0}, "method": {"name": "r²SCAN supercell, relaxed in a fixed cell", "program": "dft", "known_error": "In 25 pure metals the vacancy's energy was 0.3 eV from the measured one on average and up to 1.1 eV off; no alloy or metallic compound was checked, and of magnetic compounds only two oxides, whose O vacancies were 0.3 and 0.9 eV too high."}, "notes": ["It is in a supercell of 60 atoms that repeats every 11.7 Å.", "In the compound the chemical potential of Te is at most its element's, and wherever it is lower, the vacancy costs less by as much.", "An element's sites are numbered in the order in which the structure lists them.", "The values leave out spin–orbit coupling.", "The remaining notes are on the crystal's structure and ground state.", "A real form can lie above another if it is made at high pressure or temperature. DFT can also misrank two forms, as r²SCAN puts rutile above anatase, and hcp Co above bcc."], "structure": {"cell": {"a": 3.895, "b": 12.776, "c": 7.969}, "sites": [["Pd", "4c", 0, 0.4666, 0.25], ["Pd", "8f", 0, 0.3371, 0.5684], ["Te", "4a", 0, 0, 0], ["Te", "4c", 0, 0.2587, 0.25]], "relaxed_in": "r²SCAN", "starting_structure": "a calculated one from the Materials Project"}, "values": {"formation_energy_with_its_atom_put_in_its_element_eV": 1.55, "the_same_with_no_atom_moved_eV": 1.79, "element_as": "trigonal Te (space group P3_121)", "change_of_net_moment_muB": 0.0}, "ground_state": {"method": "r²SCAN", "program": "dft", "energy_above_hull_meV_per_atom": 63, "magnetic_order": "none"}, "notes_on_the_results": {"notes": ["Of the sites that DFT relaxed, the cheapest is Te1.", "Relaxing moves the nearest atoms: 8 Pd by 0.02 Å outwards on average.", "A learned potential (PET-OMat) gave DFT its first guesses. It also pushed the atoms around this vacancy to look for other minima, and the lowest that it reached in that way led DFT to a higher form. Also relaxed: Te1 from a pushed guess, 0.12 eV higher (its largest move is Pd's 1.74 Å and its shortest new contact is Pd–Pd at 2.79 Å); Te2, 0.53 eV higher (its largest move is Pd's 0.32 Å and its shortest new contact is Pd–Pd at 3.29 Å). Part of that comparison is only on the relaxation's coarser k-points.", "The remaining notes are on the crystal's structure and ground state.", "The crystal lies 63 meV per atom above another structure of this formula, one from OQMD in space group R32."]}, "run_times": {"this_property": ["The learned potential PET-OMat, relaxations of a supercell with a vacancy (59 atoms, 2 defect positions): 71 s on 16 vCPUs (AMD EPYC).", "r²SCAN relaxation in a fixed cell, 6 runs (16 k-points): from 45 s (60 atoms, 4 steps) to 2.5 min (59 atoms, 5 steps) on 16 vCPUs (AMD EPYC), summing to 9.4 min.", "r²SCAN single point, 15 runs: from 13 s (10 atoms, 750 k-points) to 7.5 min (59 atoms, 5×5×5 k-mesh) on 16 vCPUs, summing to 31 min.", "r²SCAN single point (10 atoms, 96 k-points): 10 s on 4 vCPUs (AMD EPYC).", "Together these used 11 vCPU-hours.", "Its runs, timed or not, include those on the perfect crystal, but not any shared ones behind its element's energy."]}}